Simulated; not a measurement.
{"formula": "CaInSn4", "space_group": "Cmmm", "property": "optical response and colour of a metal", "method": {"name": "r²SCAN", "program": "dft", "known_error": "In our tests on 21 metals, its reflectance near 633 nm missed the measured one by 4 percentage points in the median, but by 19 to 28 in copper, TiN and AuAl₂, and in an earlier test by 38 in VN."}, "notes": ["The spectrum is that of independent particles, without local fields or spin–orbit coupling. The free electrons' damping isn't calculated, but taken as 0.1 eV. The transitions between bands are smeared by 0.1 eV, and their lifetimes, which would smooth peaks and dips, are left out.", "A reflectance is a flat surface's at normal incidence, and the colour is that of its mirror reflection in daylight. They and ε are means over polarisations. The film is free-standing and has that mean ε, and the sunlight is AM1.5G. The sphere is far smaller than the wavelength, and a value for a range is a mean over photon energy.", "The lowest plasmon is taken as the first energy at which ε₁ rises through zero with an ε₂ under 2, or under 5 if that zero is sharp. The strongest peak of energy loss can lie far higher. Over 8 eV ε₁ often grazes zero, so the plasmon can be many eV wide, and another zero could have counted. Its energy hasn't been tested against measurement.", "The remaining notes are on the crystal's structure and ground state.", "r²SCAN puts grey tin, the reference for Sn, about 0.1 eV per atom too far below white tin, the metal (against the real difference in Mehl et al., arXiv:2010.07168). So a metal's formation energy can be about 0.1 eV too high for each Sn atom, as our fit to measured intermetallics also finds, with a wide scatter. That changes its energy above the hull only where elemental Sn is a competing phase."], "values": {"unscreened_plasma_energy_of_free_electrons_eV": 6.49, "least_unscreened_plasma_energy_over_polarisations_eV": 4.58, "polarisation_of_plasmon_and_onset": "along a", "lowest_plasmon_eV": 12.55, "interband_onset_eV": null, "reflectance_percent": {"450 nm": 75, "550 nm": 77, "633 nm": 77, "650 nm": 78}, "permittivity_at_633_nm": {"ε1": -24, "ε2": 25}, "interband_ε2": {"0.5 eV": 132, "0.75 eV": 75, "1 eV": 60, "1.25 eV": 63, "1.5 eV": 41, "2 eV": 25, "3 eV": 12, "5 eV": 2.8}, "plasmonic_quality_−ε1/ε2_at_633_nm": 0.96, "colour_CIELAB": {"L*": 90, "a*": -1, "b*": 1, "C*": 1}, "sunlight_absorbed_by_an_opaque_piece_percent": 21, "daylight_through_a_10_nm_film_percent": 14, "width_of_hyperbolic_range_eV": 0.0, "absorption_of_a_small_sphere_in_water_um2_per_um3": {"400 to 700 nm": 8.1, "700 to 1350 nm": 1.9}, "mean_interband_ε2_from_800_to_2500_nm": 69}, "structure": {"cell": {"a": 5.033, "b": 12.241, "c": 5.325}, "sites": [["Ca", "2a", 0, 0, 0], ["In", "2c", 0.5, 0, 0.5], ["Sn", "4i", 0, 0.3175, 0], ["Sn", "4j", 0, 0.1735, 0.5]], "relaxed_in": "r²SCAN", "starting_structure": "a calculated one from the Alexandria database"}, "ground_state": {"method": "r²SCAN", "program": "dft", "energy_above_hull_meV_per_atom": 172, "magnetic_order": "none"}, "notes_on_the_results": {"notes": ["The free electrons' plasma energy is 6.49 eV (7.5 along a, 4.6 along b and 7.0 along c). The plasmon is given for light polarised along a, where the crystal conducts best. With the transitions between bands, the lowest plasmon lies at 12.55 eV, where that polarisation's ε₁ rises through zero and ε₂, with the free electrons' part, is 0.16.", "For light polarised along a, the ε₂ of the transitions between bands is already over 1 at 0.3 eV, the lowest energy that is looked at, so no onset is given. A clear window, in which it stays under 1 just above the plasmon, is looked for only where the plasmon lies under 5 eV.", "At 633 nm, depending on the polarisation, it reflects 82% along a, 72% along b and 78% along c, a contrast of 10 points.", "The absorption of a small sphere of it in water has no strong, clear peak between 0.5 and 5 eV, but rises to 93 μm² per μm³ by 5 eV. The sphere's plasmon needs ε₁ near −3.5 and a small ε₂.", "From 0.74 eV to 1.22 eV, ε₁ is negative for one polarisation and positive for another. But to count as hyperbolic it has to be larger in size than ε₂ in both, and no such range is 0.05 eV wide. Within that stretch it comes nearest at 1.00 eV, where ε is −88 + 64i along a, 23 + 59i along b and −41 + 70i along c."]}, "run_times": {"this_property": ["r²SCAN single point with independent-particle optics (6 atoms, 420 k-points, 210-point k-mesh for the optics, 92 bands, k·p interpolation between the k-points): 85 s on 4 vCPUs (Intel Xeon)."]}}